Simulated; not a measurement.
{"formula": "Sc3Pd2Ag4", "space_group": "C2/c", "property": "Bader charges", "method": {"name": "r²SCAN, with Bader's analysis of the density", "program": "our DFT code", "known_error": "In our tests on over 100 crystals, our DFT code's and VASP's mean charges of an element differed by 0.01 e in the median, and by about 0.3 e at most, in perchlorates, where our DFT code's match a calculation with all the electrons."}, "notes": ["A Bader charge is not an oxidation state: in a salt it's usually smaller, and in an alloy it also counts how the atoms share the space.", "Our own script averages the atoms' charges, and gives any maximum of the density on a bond between two like atoms of a non-metal or metalloid to those atoms.", "Electrons between the atoms, as in an electride, count as an atom's unless the density has a maximum there."], "structure": {"cell": {"a": 13.384, "b": 9.719, "c": 5.023, "beta": 99.54}, "sites": [["Sc", "4e", 0, 0.1122, 0.25], ["Sc", "8f", 0.1676, 0.3673, 0.0764], ["Pd", "8f", 0.1112, 0.1294, 0.8184], ["Ag", "8f", 0.055, 0.3727, 0.5261], ["Ag", "8f", 0.2216, 0.1188, 0.3752]], "relaxed_in": "r²SCAN", "starting_structure": "a calculated one from the Alexandria database"}, "values": {"mean_charges_e": {"Sc": 1.59, "Pd": -1.01, "Ag": -0.68}, "mean_basin_volumes_Å3": {"Sc": 11.1, "Pd": 21.6, "Ag": 21.2}}, "ground_state": {"method": "r²SCAN", "program": "our DFT code", "energy_above_hull_meV_per_atom": 68, "magnetic_order": "none"}, "run_times": {"this_property": ["Our DFT code, r²SCAN single point with Bader charges (18 atoms, 288 k-points): 53 s on 16 vCPUs (Intel Xeon)."]}}